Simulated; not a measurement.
{"formula": "Ba2InAlO5", "space_group": "P6_3/mmc", "property": "barrier to an ion's migration", "of": {"ion": "O", "charge": -2, "mechanism": "vacancy", "path": "the easiest"}, "method": {"name": "HSE06 in a supercell, on paths from nudged elastic bands in the learned potential PET-MAD", "program": "The DFT code, with UPET 0.3.1 and ASE 3.30 for the paths", "known_error": "In our tests on 21 barriers of charged defects in insulators, nearly all of them vacancies, HSE06 missed the measured one by 0.16 eV on average and was too low in 17, where r²SCAN missed by 0.13 eV."}, "notes": ["The barrier is the least energy, above the lowest form of one isolated vacancy, at which the hops that were found join into an endless path. The energy to make the vacancy, its binding to other defects, and zero-point motion are left out.", "The supercell has 108 atoms and repeats every 10.1 Å, with the crystal's lattice held. The vacancy is made by removing O²⁻, against a uniform background charge, so no polaron goes with it. The lattice is r²SCAN's, and HSE06's own could give another barrier. The potential has no notion of charge, so its own energies may be those of another charge.", "The potential's own figures and the size corrections come from structures that the learned potential PET-MAD relaxed and DFT didn't. The potential was trained on r²SCAN, and has no notion of charge.", "Each energy has its own size correction, for the strain between the defect and its periodic copies, which the potential finds in a cell of 324 atoms. By a sum over point charges, the charge's interaction with its copies makes the barrier too high by about 0.8 eV divided by the static permittivity, which wasn't calculated.", "HSE06 samples the supercell's whole zone with one special k-point.", "An element's sites are numbered in the order in which the structure lists them.", "The search follows a limited number of forms and hops, and can miss a lower path.", "Fixed settings of the search for hops, unless a run says otherwise: BFGS relaxes the defect's forms to 0.015 eV/Å or for 150 steps, whichever comes first. Each hop is first relaxed halfway along, in up to 5 of the roomiest ways past the atoms in between. Only hops that may bear on a barrier, and a few more, get a band, by one of those ways. Another way gets one only if its middle lies below that band's top, so a lower way can be missed. A band starts with 5 to 9 images between its ends, and has springs of 1 eV/Å² and the improved tangent. FIRE moves it to 0.3 eV/Å or for 25 steps, and then, with its top image climbing and looser limits for the others, to 0.04 eV/Å or for 80 steps. A band that passes a resting place is split there. A top image that hasn't settled is then moved on its own, by BFGS. A hop is given up if its ends relax to other places, if over 0.12 eV/Å is left on its top image, or if an atom jumps over 2.2 Å between images. In a larger cell BFGS relaxes each form and saddle to 0.01 eV/Å or for 110 steps, with a saddle kept from moving along its unstable mode, or along its band if none is found. It counts as lost there if its fastest atom's distance to one of its 4 nearest neighbours changes by over 0.3 Å. Any band still running 120 minutes into the search is stopped, and so is any relaxation at 180 minutes.", "Fixed settings of the denser bands in PET-MAD: up to 12 hops that still have no saddle, and may decide the easiest path or the barrier that was asked for, get such bands from two starts, and keep the lower. Those have 7 to 35 images between their ends, whatever number the run has set, and springs of 5 eV/Å². FIRE moves them whole for up to 250 steps, and only then do their top images climb, by BFGS. They are given up 220 minutes into the search, and in this potential the search's other two limits on time are 180 minutes longer than usual.", "Fixed settings of DFT's correction of a hop: it takes up to 10 quasi-Newton steps, which start from the potential's force constants and move no atom over 0.2 Å. They end once the next is predicted to change the energy by under 0.02 eV, or 0.06 after the last that is allowed, and that change is added. A saddle whose first forces reach 0.15 eV/Å (rms) is also tested by a step off it, if any step is left. HSE06 takes its own such steps after the semilocal functional's, from that one's geometry and force constants wherever it has settled the cell.", "The remaining notes are on the crystal's structure and ground state.", "A real form can lie above another if it is made at high pressure or temperature. DFT can also misrank two forms, as r²SCAN puts rutile above anatase, and hcp Co above bcc.", "The gap of an oxide of Zn, Cd, In or tetravalent Sn in r²SCAN is often half the real one."], "caution": "Some of these results are doubtful; see the notes after them.", "structure": {"cell": {"a": 5.86, "c": 19.765}, "sites": [["Ba", "2a", 0, 0, 0], ["Ba", "2c", "1/3", "2/3", 0.25], ["Ba", "4f", "1/3", "2/3", 0.6057], ["In", "4f", "1/3", "2/3", 0.0667], ["Al", "4e", 0, 0, 0.1631], ["O", "2b", 0, 0, 0.25], ["O", "6g", 0.5, 0, 0], ["O", "12k", 0.1633, 0.3266, 0.1338]], "relaxed_in": "r²SCAN", "starting_structure": "a measured one from the Crystallography Open Database"}, "values": {"barrier_eV": 0.5, "path_crosses_the_crystal": "in the ab plane", "hops_calculated_in_DFT": [{"between": "O2 and O2", "length_Å": 2.93, "direction": "along a", "saddle_above_the_lowest_form_eV": 0.5}], "neighbours_of_the_moving_ion": {"at_the_limiting_saddle": "1 In at 2.00 Å and 2 Ba at 2.46 Å", "nearest_other_atom_there": "O at 2.84 Å", "nearest_In_there_had_they_not_moved": "1.88 Å", "nearest_In_when_it_is_on_its_lattice_site": "2 at 2.14 Å"}, "size_correction_in_the_barrier_eV": -0.03, "by_the_learned_potential_alone": {"barrier_eV": 0.63, "energies_along_the_limiting_hop_without_size_correction_eV": [0.0, 0.08, 0.2, 0.67, 0.22, 0.07, 0.03], "limiting_hop_bows_by_Å": 0.2}}, "ground_state": {"method": "r²SCAN", "program": "dft", "energy_above_hull_meV_per_atom": 18, "magnetic_order": "none"}, "notes_on_the_results": {"notes": ["In PET-MAD the perfect supercell is slightly unstable: relaxed from small random shifts, its atoms end up to 0.42 Å from their sites, and its energy falls by 5.0 meV per atom, or 0.54 eV in all. The hops are those of the distorted supercell, with one of each kind standing for the rest, though sites that should be alike differ by 0.03 eV.", "As the potential relaxes it, without DFT, the vacancy is lowest at O2. It is 1.98 eV higher at O3 and 3.04 eV higher at O1.", "For comparison, r²SCAN by the DFT code puts the limiting saddle 0.55 eV above the same form of the vacancy, with the same correction for the cell's size, where HSE06 has 0.50.", "On the vacancy as r²SCAN had relaxed it, HSE06 found forces of 0.07 eV/Å (rms), and took 1 step, which moved atoms by up to 0.05 Å. On the saddle as r²SCAN had relaxed it, HSE06 found forces of 0.07 eV/Å (rms), and took 1 step, which moved atoms by up to 0.05 Å.", "Of 7 candidate hops, the potential has a finished band for 6. With no correction for the cell's size, it has the limiting hop's top at 0.67 eV. The lowest hops that this calculation left to the potential are one from O2 to O3, of 3.15 Å, with its top at 2.35 eV; one from O3 to O3, of 2.87 Å along a, at 2.61 eV; one from O2 to O3, of 4.28 Å, at 3.12 eV. Those with no finished band include one from O2 to O3, of 4.32 Å, whose roughly relaxed middle lies at 5.51 eV.", "HSE06's barrier was sought only for the easiest path. In the semilocal functional, the easiest path takes 0.55 eV, and joining hops into one network in all three directions takes 3.33 eV without a size correction, by a calculation that rests partly on structures which only the potential relaxed.", "In the supercell the potential has 0.67 eV for the saddle that limits its own easiest path, and on the same structures, with no atom moved, a second potential, PET-OMat, has 0.56 eV.", "The remaining notes are on the crystal's structure and ground state.", "The crystal lies 18 meV per atom above another structure of this formula, one built by analogy with a form of Ba₂InGaO₅, in space group Imma."]}, "run_times": {"this_property": ["HSE06 single point, 5 runs: from 9 s (36 atoms, 4 k-points) to 91 s (107 atoms, 1 k-point, charged cell) on 16 vCPUs (AMD EPYC), summing to 5.9 min.", "r²SCAN single point (36 atoms, 4 k-points): 8 s on 4 vCPUs (AMD EPYC).", "r²SCAN single point, 4 runs (107 atoms, 1 k-point, charged cell): 14 to 16 s each on 16 vCPUs (AMD EPYC), summing to 59 s.", "The learned potential PET-MAD, relaxations and nudged elastic bands for a vacancy's hops, then single points of the smaller cell in PET-OMat (107 atoms, at least 6 paths, minima and saddles relaxed again with 323 atoms): 31 min on 16 vCPUs (AMD EPYC).", "The learned potential PET-MAD, finite-difference Hessian to precondition DFT's steps, 2 runs (107 atoms): 2.3 min each on 4 vCPUs (AMD EPYC).", "Together these used 10 vCPU-hours."]}}